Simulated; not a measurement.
{"formula": "In2GaI3", "space_group": "Immm", "property": "orbital make-up of the electronic states", "method": {"name": "r²SCAN+rVV10, with Löwdin's projections of the states", "program": "our DFT code", "known_error": "In our tests on 61 crystals, our DFT code and VASP agreed within 0.05 eV on a centre and 1 point on a share nine times in ten, but another choice of orbitals often changes a share by 10 to 60% of itself, and typically moves a centre by 0.1 eV, or by 0.3 for an early metal's d and 0.7 for a metal's p."}, "notes": ["Our DFT code projects the states on free atoms' orbitals, made orthogonal by Löwdin's method, and our own script averages over energy, so counts and shares are approximate.", "A shell's centre is the mean energy of the middle 80% of its filled states, over all its element's atoms, and its marks are the means around their 10% and 90% points. Its count includes its share of the bonds, so a formally empty shell has one too.", "Energies are from the valence-band top, and states are counted down to −17 eV. A shell may have gaps between its marks, so its centre is a mean and needn't be a level. Weight in a distant band can pull a mark far out, and the centre too.", "The shares of the highest filled and the lowest empty state are means over any states that are degenerate with them. Those within 0.3 eV can differ, since a flatter band nearby can outweigh that state.", "The rest of the states lies in shells that aren't named, such as most elements' outer s, or in no orbital, as between the atoms.", "These states are calculated without spin–orbit coupling, which would split I 5p and In 5p.", "The remaining notes are on the crystal's structure and ground state.", "The gap of a halide in r²SCAN+rVV10 is typically 25 to 35% too narrow, by our tests."], "values": {"filled_shells": {"In 5s": {"electrons_per_atom": 1.9, "centre_eV": -3.48, "lower_mark_eV": -5.5, "upper_mark_eV": -0.8}, "In 5p": {"electrons_per_atom": 1.0, "centre_eV": null, "lower_mark_eV": null, "upper_mark_eV": -1.6}, "Ga 4s": {"electrons_per_atom": 2.0, "centre_eV": -4.38, "lower_mark_eV": -6.0, "upper_mark_eV": -1.2}, "Ga 4p": {"electrons_per_atom": 1.1, "centre_eV": null, "lower_mark_eV": null, "upper_mark_eV": -1.7}, "I 5p": {"electrons_per_atom": 5.2, "centre_eV": -3.0, "lower_mark_eV": -5.1, "upper_mark_eV": -1.3}}, "shares_within_0.3_eV_of_the_valence_band_top_percent": {"I 5p": 48, "In 5s": 37, "Ga 4s": 8, "In 5p": 4, "Ga 4p": 2, "the rest": 2}, "shares_within_0.3_eV_of_the_conduction_band_bottom_percent": {"In 5p": 54, "Ga 4p": 25, "I 5p": 3, "In 5s": 1, "the rest": 17}, "shares_of_the_highest_filled_state_percent": {"I 5p": 51, "In 5s": 38, "Ga 4s": 9, "In 5p": 1, "the rest": 1}, "shares_of_the_lowest_empty_state_percent": {"In 5p": 57, "Ga 4p": 25, "the rest": 18}}, "structure": {"cell": {"a": 4.725, "b": 6.764, "c": 14.477}, "sites": [["In", "4i", 0, 0, 0.3309], ["Ga", "2a", 0, 0, 0], ["I", "2d", 0.5, 0, 0.5], ["I", "4j", 0.5, 0, 0.1552]], "relaxed_in": "r²SCAN+rVV10", "starting_structure": "a calculated one from the Alexandria database"}, "ground_state": {"method": "r²SCAN+rVV10", "program": "our DFT code", "energy_above_hull_meV_per_atom": 94, "magnetic_order": "none"}, "notes_on_the_results": {"notes": ["Part of In 5p lies far down, among the s bands, which pull its lower mark down to −13.1 eV, and can pull its centre too, which comes out at −4.44 eV, so neither is given as a value.", "Part of Ga 4p lies far down, among the s bands, which pull its lower mark down to −13.1 eV, and can pull its centre too, which comes out at −4.34 eV, so neither is given as a value."]}, "run_times": {"this_property": ["Our DFT code, r²SCAN+rVV10 single point with density of states (6 atoms, 6×6×6 k-mesh, 13×13×13 k-mesh for the density of states): 36 s on 16 vCPUs (Intel Xeon)."]}}